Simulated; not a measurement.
{"formula": "CaMg2Zn2Ga2", "space_group": "R-3m", "property": "electric field gradients and quadrupole couplings", "method": {"name": "r²SCAN", "program": "dft", "known_error": "In our tests on 74 crystals, 83 quadrupole couplings of various elements lay typically 10% from the measured ones, and within 25% four times in five, though small ones can be far off."}, "notes": ["The gradients are for atoms at rest. Vzz is the tensor's principal value of largest size. A coupling is the size of eQVzz/h, for the isotope's tabulated quadrupole moment Q (Stone, IAEA, INDC(NDS)-0833, 2021)."], "caution": "Some of these results are doubtful; see the notes after them.", "structure": {"cell": {"a": 4.35, "c": 25.686}, "sites": [["Ca", "3a", 0, 0, 0], ["Mg", "6c", 0, 0, 0.1343], ["Zn", "6c", 0, 0, 0.4147], ["Ga", "6c", 0, 0, 0.2515]], "relaxed_in": "r²SCAN", "starting_structure": "a calculated one from the Alexandria database"}, "values": {"sites": {"Ca": {"Vzz_1e21_V_per_m2": -0.25, "asymmetry": 0.0, "isotope": "43Ca", "quadrupole_coupling_size_MHz": 0.244, "highest_NQR_line_MHz": 0.052}, "Mg": {"Vzz_1e21_V_per_m2": 0.08, "asymmetry": 0.0, "isotope": "25Mg", "quadrupole_coupling_size_MHz": 0.382, "highest_NQR_line_MHz": 0.115}, "Zn": {"Vzz_1e21_V_per_m2": 8.05, "asymmetry": 0.0, "isotope": "67Zn", "quadrupole_coupling_size_MHz": 23.7, "highest_NQR_line_MHz": 7.12}, "Ga": {"Vzz_1e21_V_per_m2": 2.37, "asymmetry": 0.0, "Vzz_axis": "along c", "isotope": "69Ga", "quadrupole_coupling_size_MHz": 9.8, "highest_NQR_line_MHz": 4.9}}}, "ground_state": {"method": "r²SCAN", "program": "dft", "energy_above_hull_meV_per_atom": 15, "magnetic_order": "none"}, "notes_on_the_results": {"notes": ["By Löwdin's projections, Ga's p orbital along the axis of Vzz holds 1.28 electrons, and the two across it 1.21 each on average. These counts move charge from anions to cations, so they compare only between sites with like neighbours, and to about 0.03 electron. In our tests an imbalance of under 0.2 electron followed the gradient poorly.", "At Ca, Mg and Zn, a coarser mesh of k-points may change the gradient by up to a quarter, or by 0.04 × 10²¹ V/m² where it is small."]}, "run_times": {"this_property": ["r²SCAN single point with electric field gradients (7 atoms, 3,200 k-points): 11 s on 16 vCPUs (AMD EPYC).", "r²SCAN single point with electric field gradients (7 atoms, 1,350 k-points): 21 s on 4 vCPUs (AMD EPYC).", "r²SCAN single point (7 atoms, 722 k-points): 16 s on 4 vCPUs (AMD EPYC).", "Together these used 5.4 vCPU-minutes."]}}